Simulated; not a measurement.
{"formula": "MgSiP2", "space_group": "I-42d", "property": "relaxed structure and ground state", "method": {"name": "PBE", "program": "dft", "in_general": "The crystal is relaxed with density functional theory in a plane-wave PAW code, using PBE, a GGA functional, with spin. DFT starts from a learned potential's guess (PET-MAD or PET-OMat) where that lies near the starting structure, and from the starting structure too where the guess goes far. A few collinear magnetic orders are tried wherever a moment survives, and the relaxation keeps the starting symmetry unless such an order lowers it. All this is at 0 K, for perfectly ordered crystals, without zero-point energy, spin–orbit coupling, a Hubbard U or long-range dispersion forces."}, "values": {"volume_Å3_per_atom": 21.19, "density_g_per_cm3": 2.24, "formation_energy_eV_per_atom": -0.445, "band_gap_eV": 1.37, "least_direct_gap_eV": 1.37, "magnetic_order": "none"}, "structure": {"cell": {"a": 5.752, "c": 10.248}, "sites": [["Mg", "4a", 0, 0, 0], ["Si", "4b", 0, 0, 0.5], ["P", "8d", 0.2923, 0.25, 0.125]], "relaxed_in": "PBE", "starting_structure": "a calculated one from the Open Quantum Materials Database", "before_relaxation": {"space_group": "I-42d", "cell": {"a": 5.737, "c": 10.253}, "sites": [["Mg", "4a", 0, 0, 0], ["Si", "4b", 0, 0, 0.5], ["P", "8d", 0.2911, 0.25, 0.125]]}}, "notes_on_the_results": {"notes": ["Relaxed MgSiP₂: space group I-42d, 8 atoms in the primitive cell, 21.19 Å³ per atom, 2.24 g/cm³", "Neighbours: Mg has 4 P at 2.56 Å [MgP₄ tetrahedron, angles 105 to 120°]. Si has 4 P at 2.27 Å [SiP₄ tetrahedron]. P has 2 Si at 2.27 Å (116° apart) and 2 Mg at 2.56 Å. The shortest Mg–Mg distance is 3.85 Å, Mg–Si 3.85 Å and Si–Si 3.85 Å.", "Formation energy: −0.445 eV per atom, from hcp Mg (space group P6_3/mmc), Si (space group Fd-3m) and black P (space group Cmce; measured enthalpies start from red P or else from white P, which lies higher).", "Magnetism: no moments survive from a start with parallel spins.", "Band gap (PBE): 1.37 eV, direct, at Γ."]}, "run_times": {"this_calculation": ["PBE single point, 2 runs (8 atoms): 6 s (245 k-points) and 10 s (75 k-points, spin-polarised) on 4 vCPUs (Intel Xeon).", "PBE relaxation (8 atoms, 75 k-points, 4 steps): 14 s on 4 vCPUs (Intel Xeon).", "PBE single point with band energies, 2 runs (8 atoms, 75 k-points): 5 s (bands at 3 k-points) and 13 s (bands at 38 k-points) on 4 vCPUs (Intel Xeon).", "Together these used 3.2 vCPU-minutes."]}}